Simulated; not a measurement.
{"material": "rutile TiO₂ with 1 Si for Ti in 8 formula units, as a (101) film clamped to the lattice of RuO₂", "wanted": "its permittivity, soft modes and gap, as a capacitor's dielectric", "series": ["rutile TiO₂ with 1 M for Ti in 8 formula units, as a (101) film clamped to the lattice of RuO₂: M changes", "rutile TiO₂ with 1 Si for Ti in 8 formula units, as a (hkl) film clamped to the lattice of RuO₂: the film's plane changes", "rutile TiO₂ with 1 Si for Ti in 8 formula units, as a (101) film clamped to the lattice of an electrode: the electrode changes"], "method": "Plane-wave PAW DFT in VASP 6.6.1 (a patched build, r10), at 0 K and without spin, in a neutral periodic cell, Ti₇SiO₁₆. It has a cutoff of 600 eV, mostly the GW potentials, a correction for Pulay stress, and 16 k-points, moved a quarter of a step off Γ. The learned potential PET-MAD searched for distortions from 33 shaken starts, and PBEsol relaxed its lowest 3 minima and went on from the lowest. Each functional relaxed the atoms and the lattice itself, and went on downhill wherever a vibration at Γ was unstable, alone or with a strain, whose stiffness was taken from the learned potential. So only distortions with this cell's period were tried. The film is a bulk cell with no surfaces, which can stretch and shear out of its plane. Its strain is counted from the stress-free cell's lattice in the same functional, with the shear that its dopants' order gives it, and is positive in tension. The electrode gives only its lattice, which is relaxed in that functional without spin. The misfit is between the two crystals' lattices, each averaged to its ideal phase's symmetry. Force constants are by central differences: along all 69 directions in PBEsol, and along the soft and polar ones (12 in r²SCAN+rVV10 and 12 in the LDA) in the others, with PBEsol's between the rest. Optical permittivities and Born charges are by perturbation theory, which VASP doesn't have for meta-GGAs. So each permittivity that is labelled r²SCAN+rVV10 has that functional's structure and forces, but PBEsol's optical part and Born charges on that structure. For fields of 1 MV/cm, the atoms are relaxed at fixed strain under the field's forces on their zero-field Born charges, with the symmetry that the field leaves. Gaps are on a finer mesh through Γ. A hybrid's is for the r²SCAN+rVV10 structure, as PBEsol's gap there plus the hybrid's change from it on a coarse mesh. The dielectric-dependent hybrid is PBE0 with its share of exact exchange set to 1 over PBEsol's mean optical permittivity there.", "definitions": "Permittivities are relative and at fixed strain, for one domain with classical ions at 0 K, and have no part from moving walls, hopping defects or carriers. a, b and c are the conventional axes of the ideal rutile structure, as this cell deforms them. Where it shears them, values along a, b and c are along the three perpendicular directions that lie nearest to them. A mean is a third of the trace. A numerical range is for every force constant being 0.1 eV/Å² stiffer or softer, and a permittivity is given as over a value where a direction that carries a dipole is too flat to resolve. The permittivity between two fields is the change in electric displacement over the change in field, each applied to the relaxed cell. An axis's soft mode is the lowest transverse vibration that gives at least a tenth of the ions' permittivity along it, or else the one that gives most. Where several give about a tenth, a slight change in the forces can change which that is. Even with no strain, a film's plane can split equal vibrations, and so their share. A negative frequency is an imaginary one. A polar distortion is one that allows a polarisation which the ions on their ideal sites wouldn't, and may be only a dopant's off-centring. Shifts are from the nearest ideal sites, less the anions' mean shift. Their polarisation has no part from the electrons, and includes that of the atoms that move around a dopant or vacancy, which isn't ferroelectricity. Space groups hold within 0.012 Å, and coordinations are Hoppe's effective ones. A cell's framework is the bonds of the cations on Ti's sites, up to 1.3 times each one's mean length. The cell counts as its phase while it keeps most of the ideal framework's bonds, gains few others, and keeps roughly its shape, so it may be tilted, distorted, or rebuilt around a dopant.", "known_errors": ["Against measurements, where the first method is judged by marks that were set beforehand. In these checks alone, a cell with any polar distortion counts as having a 1/ε of 0, since none of the measured crystals is ferroelectric.", "1/ε of rutile, anatase, SnO₂ and GeO₂ at room temperature, in r²SCAN+rVV10, PBEsol and the LDA: 7 values are off by a mean 27%, 31% and 21%, or with signs −23%, −31% and −19% (mark 20%). That misses.", "1/ε of rutile, titanates and BaZrO₃ under 50 K, in r²SCAN+rVV10, PBEsol and the LDA: 6 values are off by a mean 32%, 49% and 31%, or with signs −27%, −49% and −2.7% (mark 20%). That misses.", "1/ε between undoped oxides or their axes, in r²SCAN+rVV10, PBEsol and the LDA: 20 changes are off by 23%, 24% and 26% of their mean size (mark 50%); the sign is right in 20, 20 and 20 of 20 (mark 80%). That passes. Scored again afterwards, with each polar cell's own permittivity: 20 changes are off by 24%, 26% and 26% of their mean size; the sign is right in 20, 19 and 20 of 20.", "1/ε with doping or alloying, in rutile, perovskites and MgO, where Al in rutile has only a sign, in r²SCAN+rVV10, PBEsol and the LDA: 7 changes are off by 132%, 122% and 136% of their mean size (mark 50%); the sign is right in 8, 5 and 7 of 10 (mark 80%). That misses. Scored again afterwards, with each polar cell's own permittivity: 7 changes are off by 62%, 72% and 63% of their mean size; the sign is right in 8, 6 and 7 of 10.", "Anatase's soft mode under strain, with no measurement on strained rutile, in r²SCAN+rVV10, PBEsol and the LDA: 3 changes are off by 113%, 121% and 62% of their mean size (mark 50%); the sign is right in 3, 3 and 3 of 3 (mark 100%). That misses.", "SrTiO₃'s permittivity between ±1 MV/cm at room temperature, from a fit that is probably extrapolated, and which of two directions in rutile a field lowers more, in r²SCAN+rVV10, PBEsol and the LDA: 1 value is off by 39%, 54% and 17%, or with signs 39%, 54% and 17% (mark 30%); the sign is right in 1, 1 and 1 of 1 (mark 100%). That misses.", "Undoped oxides' soft modes at room temperature, in r²SCAN+rVV10, PBEsol and the LDA: 11 values are off by a mean 17%, 27% and 15%, or with signs −14%, −27% and −9% (mark 15%). That misses.", "Lattice constants from rutile to RuO₂, IrO₂ and SnO₂, in r²SCAN+rVV10, PBEsol and the LDA: 6 changes are off by 10%, 17% and 16% of their mean size (mark 20%); the sign is right in 6, 6 and 6 of 6 (mark 100%). That passes.", "Undoped oxides' lattice constants at room temperature, in r²SCAN+rVV10, PBEsol and the LDA: 12 values are off by a mean 0.2%, 0.3% and 1.2%, or with signs −0.2%, −0.3% and −1.2% (mark 0.5%). That passes.", "Undoped oxides' optical permittivity, which for the first method is PBEsol's on its structure, in r²SCAN+rVV10, PBEsol and the LDA: 7 values are off by a mean 15%, 16% and 15%, or with signs 15%, 16% and 15% (mark 10%). That misses.", "Undoped oxides' gaps, mostly optical ones, in HSE06, the dielectric-dependent hybrid, r²SCAN+rVV10, PBEsol and the LDA: 18 values are off by a mean 8%, 6%, 29%, 42% and 40%, or with signs −2.6%, 3.0%, −29%, −42% and −40% (mark 10%); 11 changes are off by 38%, 20%, 38%, 48% and 43% of their mean size (mark 50%); the sign is right in 10, 11, 10, 9 and 10 of 11 (mark 80%). That passes.", "Undoped rutile TiO₂ is much too soft here. Its permittivity in r²SCAN+rVV10 is about 270 along a and 440 along c, against a measured 90 and 167 at room temperature, and 115 and 251 at 4 K (Samara and Peercy). So it probably turns polar too readily with strain or dopants. In PBEsol even the stress-free crystal distorts, by its vibration at (½, ½, ¼), which the real one doesn't.", "A ferroelectric cell's permittivity is that of one frozen domain. So a dopant or strain that makes it more polar can lower it here, and yet raise it at room temperature, by bringing the Curie point nearer. No such permittivity has a check against measurements.", "A finer k-mesh moved a soft mode's force constant by up to 0.1 eV/Å² in rutile, anatase and SrTiO₃, which is about 3% of a permittivity of 100, and 30% of one of 1,000. Equivalent axes can differ by as much. Four cases were repeated whole on finer meshes, which moved their gaps by under 1%.", "In the first 63 repeats in Quantum ESPRESSO, with other potentials, PBEsol's 1/ε differed by a median 3%. Soft crystals differed more: KTaO₃'s permittivity was about 330 here and 2,500 there, and BaO's 109 and 75.", "A doped cell is one arrangement, and not an average over them. So the arrangement, and the cell's shape, can decide the sign of a change, and of a trend with the share.", "The learned potential slightly favours polar forms. Of the first 135 cells that were searched again from another seed, two ended lower, by 1 and 4 meV per formula unit. "], "static_permittivity_normal_to_the_film": {"r²SCAN+rVV10": 108, "PBEsol": 126, "LDA": 108}, "static_permittivity_along_a_b_c": {"r²SCAN+rVV10": [91.2, 78.4, 117], "PBEsol": [93.2, 79.6, 141], "LDA": [87.7, 74.1, 118]}, "mean_static_permittivity": {"r²SCAN+rVV10": 95.5, "PBEsol": 105, "LDA": 93.4}, "principal_static_permittivities": {"r²SCAN+rVV10": [77.4, 91.9, 117], "PBEsol": [75.9, 96.1, 142], "LDA": [73.9, 87.7, 119]}, "optical_permittivity_along_a_b_c": {"PBEsol on the r²SCAN+rVV10 structure": [6.85, 6.68, 8.05], "PBEsol": [6.77, 6.6, 8.0], "LDA": [6.92, 6.75, 8.09]}, "normal to the film": {"static_permittivity's_numerical_range": {"r²SCAN+rVV10": [105, 111], "PBEsol": [121, 130], "LDA": [105, 111]}, "permittivity_between_fields_of_±1_MV_per_cm": {"r²SCAN+rVV10": 106, "PBEsol": 121, "LDA": 105}, "polarisation_gained_in_each_field_uC_per_cm2": {"r²SCAN+rVV10": [9.3, 9.3], "PBEsol": [10.66, 10.66], "LDA": [9.23, 9.23]}, "energy_stored_in_each_field_J_per_cm3": {"r²SCAN+rVV10": [4.61, 4.61], "PBEsol": [5.22, 5.22], "LDA": [4.51, 4.51]}}, "soft_mode_along_a_b_c_per_cm": {"r²SCAN+rVV10": [166, 166, 126], "PBEsol": [78, 78, 116], "LDA": [156, 156, 126]}, "its_share_of_the_ions'_permittivity": {"r²SCAN+rVV10": [0.36, 0.2, 0.35], "PBEsol": [0.12, 0.11, 0.44], "LDA": [0.36, 0.26, 0.36]}, "the_cell's_lowest_and_highest_optical_vibration_per_cm": {"PBEsol": [76, 820]}, "gap_eV": {"r²SCAN+rVV10": 2.24, "PBEsol": 1.88, "LDA": 1.84, "HSE06": 3.45, "dielectric-dependent hybrid": 3.15}, "dielectric-dependent_hybrid's_share_of_exact_exchange": 0.139, "space_group": {"r²SCAN+rVV10": "P-1", "PBEsol": "P-1", "LDA": "P-1"}, "a_b_c_A": {"r²SCAN+rVV10": [4.583, 4.466, 2.926], "PBEsol": [4.588, 4.466, 2.92], "LDA": [4.55, 4.43, 2.9]}, "angles_deg": {"r²SCAN+rVV10": [90.0, 90.0, 89.8], "PBEsol": [90.0, 89.8, 89.7], "LDA": [90.0, 89.9, 89.9]}, "volume_per_formula_unit_A3": {"r²SCAN+rVV10": 29.95, "PBEsol": 29.92, "LDA": 29.23}, "mean_polar_shift_of_Ti_along_a_b_c_A": {"r²SCAN+rVV10": [0.0, 0.0, 0.0], "PBEsol": [0.0, 0.0, 0.0], "LDA": [0.0, 0.0, 0.0]}, "as_a_film": {"normal_along_a_b_c": [0.54, 0.0, 0.84], "electrode's_a_c_A": {"r²SCAN+rVV10": [4.466, 3.106], "PBEsol": [4.466, 3.094], "LDA": [4.43, 3.077]}, "strain_of_a_c_that_sets_the_plane_percent": {"r²SCAN+rVV10": [-1.61, 6.33], "PBEsol": [-1.86, 6.19], "LDA": [-1.69, 6.31]}, "mean_stress_in_the_plane_GPa": {"r²SCAN+rVV10": -1.1, "PBEsol": -1.9, "LDA": -1.4}, "energy_over_the_stress-free_cell_meV_per_formula_unit": {"r²SCAN+rVV10": 3.6, "PBEsol": 4.8, "LDA": 3.6}}, "what_explains_them_in_r²SCAN+rVV10": {"by_element": {"Ti": {"mean_bond_A": 1.944, "shortest_bond_A": 1.876, "coordination": 5.8, "largest_shift_A": 0.15, "mean_PBEsol_born_charge_along_a_b_c_e": [6.05, 5.83, 7.22]}, "Si": {"mean_bond_A": 1.806, "shortest_bond_A": 1.781, "coordination": 5.9, "largest_shift_A": 0.0, "mean_PBEsol_born_charge_along_a_b_c_e": [4.76, 4.64, 5.31]}, "O": {"largest_shift_A": 0.16, "mean_PBEsol_born_charge_along_a_b_c_e": [-2.95, -2.84, -3.49]}}, "framework's_bonds": {"ideal": 48, "lost": 0, "new": 0}, "valence_edge": {"over_the_mean_potential_at_the_oxygen_cores_eV": 122.88, "elements'_shares": {"O": 0.98}}, "conduction_edge": {"over_the_mean_potential_at_the_oxygen_cores_eV": 125.12, "elements'_shares": {"Ti": 0.93, "O": 0.06}}}, "changes": {"from": "rutile TiO₂ with 1 Si for Ti in 8 formula units, stress-free", "1000 over the mean static permittivity": {"r²SCAN+rVV10": 0.1, "PBEsol": 0.3, "LDA": 0.1, "methods_agree_on_the_sign": "too close to tell"}, "the gap, in eV": {"r²SCAN+rVV10": 0.02, "PBEsol": 0.02, "LDA": 0.03, "HSE06": 0.02, "dielectric-dependent hybrid": 0.01, "methods_agree_on_the_sign": "too close to tell"}}, "r²SCAN+rVV10_structure": {"cell_A": [[4.588, 4.472, -0.176], [4.572, -4.46, -0.182], [-4.812, -0.006, -5.669]], "fractional_positions": {"Ti": "0.3493 0.8724 0.7428; 0.9007 0.3776 0.7572; 0.2605 0.2489 0.4969; 0.6250 0.1250 0.2500; 0.9895 0.0011 0.0031; 0.7315 0.7483 0.4973; 0.5185 0.5017 0.0027", "Si": "0.1250 0.6250 0.2500", "O": "0.3813 0.1804 0.7521; 0.3687 0.5716 0.7519; 0.0507 0.7437 0.4751; 0.4245 0.7321 0.4760; 0.1200 0.3315 0.2500; 0.1300 0.9185 0.2500; 0.1993 0.5063 0.0249; 0.8687 0.0696 0.7479; 0.8813 0.6784 0.7481; 0.5596 0.2595 0.5062; 0.9492 0.2442 0.5016; 0.6322 0.4271 0.2500; 0.3008 0.0058 0.9984; 0.6904 0.9905 0.9938; 0.6178 0.8229 0.2500; 0.8255 0.5179 0.0240"}}, "run_times": ["a search with the learned potential PET-MAD, 3 runs (12 to 24 atoms): 31 to 116 s each on 16 vCPUs (AMD EPYC, Intel Xeon).", "PBEsol relaxation in VASP, 8 runs (12 to 24 atoms): 188 to 534 s each on 16 vCPUs (AMD EPYC, Intel Xeon).", "PBEsol forces on displaced atoms in VASP, 10 runs (24 atoms): 578 to 1,102 s each on 16 vCPUs (AMD EPYC, Intel Xeon).", "r²SCAN+rVV10 relaxation in VASP, 3 runs (12 to 24 atoms): 925 to 988 s each on 16 vCPUs (AMD EPYC).", "PBEsol permittivity and Born charges by perturbation theory in VASP, 3 runs (24 atoms): 851 to 1,327 s each on 16 vCPUs (AMD EPYC, Intel Xeon).", "r²SCAN+rVV10 forces on displaced atoms in VASP, 10 runs (24 atoms): 603 to 892 s each on 16 vCPUs (AMD EPYC).", "r²SCAN+rVV10 relaxation under constant forces in VASP (24 atoms): 1,169 s on 16 vCPUs (AMD EPYC).", "r²SCAN+rVV10 levels on a fine mesh in VASP (24 atoms): 700 s on 16 vCPUs (AMD EPYC).", "PBEsol relaxation under constant forces in VASP (24 atoms): 405 s on 16 vCPUs (AMD EPYC).", "PBEsol levels on a fine mesh in VASP, 3 runs (24 atoms): 146 to 203 s each on 16 vCPUs (AMD EPYC, Intel Xeon).", "LDA relaxation in VASP, 3 runs (12 to 24 atoms): 269 to 507 s each on 16 vCPUs (AMD EPYC, Intel Xeon).", "LDA forces on displaced atoms in VASP, 6 runs (24 atoms): 190 to 477 s each on 16 vCPUs (AMD EPYC, Intel Xeon).", "LDA permittivity and Born charges by perturbation theory in VASP (24 atoms): 1,125 s on 16 vCPUs (AMD EPYC).", "LDA relaxation under constant forces in VASP (24 atoms): 197 s on 16 vCPUs (AMD EPYC).", "LDA levels on a fine mesh in VASP (24 atoms): 217 s on 16 vCPUs (AMD EPYC).", "HSE06 single point in VASP, 2 runs (24 atoms): 541 to 583 s each on 32 vCPUs (AMD EPYC).", "dielectric-dependent hybrid single point in VASP (24 atoms): 595 s on 32 vCPUs (AMD EPYC)."]}